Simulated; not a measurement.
{"material": "amorphous Ta₂O₅", "defect": "interstitial H", "method": "These results are calculated by density functional theory, in the hybrid HSE06 unless a key names another functional. The film is modelled by 6 periodic cells, with no surface, which were chosen from 8 for a low energy and a wide gap. First the learned potential PET-MAD-S 1.6 quenched them from the melt at about 70 K/ps, with springs to keep hot anions from pairing. r²SCAN then aged each by keeping whichever of over 100 local disturbances lowered it, and r²SCAN+rVV10 relaxed it to zero stress. Plain r²SCAN then relaxed its atoms once more. Each site is a random hollow of a cell. The film only relaxes about the defect, and isn't melted or annealed with it, so an impurity that was there during growth may be bonded otherwise. The search can move the defect by a bond or more, and to another place at each charge. Our plane-wave PAW DFT code relaxed each charge at fixed volume and spin, first in r²SCAN (500 eV) from distorted starts and from the neighbouring charges' structures, and then in HSE06 (450 eV) from the best of those, at Γ. Spin–orbit coupling and zero-point motion are left out. Charged cells have Kumagai and Oba's correction, and vertical levels that of Gake et al., both in our own code, with the film's dielectric constants from perturbation theory in r²SCAN, at Γ in one to three of its cells.", "known_error": "In our tests, mostly on vacancies, H and main-group guests in oxides and nitrides, a site's thermodynamic level in HSE06 moved by 0.05 eV in VASP at the same structures (root mean square), by 0.2 in a cell four times as large, and by 0.2 with 60% more starts, which moved a mean of six sites by 0.1. Most hardly moved, and a few by 1 eV or more. Those starts moved HSE06's vertical levels by 0.4 eV, and formation energies in both HSE06 and r²SCAN by 0.2, apart from two sites in Si₃N₄. Where we compared them, HSE06's gaps of such cells lay from about 1.5 eV under measured ones (SiO₂ and AlN) to about 1 over (Nb₂O₅), so whether a level near an edge is in a real film's gap isn't settled.", "check_against_measurements": "In HSE06, eleven vertical levels in amorphous oxides were 0.9 eV from measured absorption, photoemission and detrapping energies (root mean square), which misses our bar of 0.6, though an absorption also has the attraction that these leave out. The error in a change was 1.2 eV, against 2.1 for predicting none. HSE06's thermodynamic levels in two silicate glasses failed against redox potentials in melts: under 80% of pairs were in order, and changes were worse than predicting none. A melt compensates each charge and these cells don't, and the errors follow the defect's charge, by about 1 eV for each unit.", "definitions": "A level is the Fermi level at which two relaxed charges are equal in energy, whatever barrier lies between them. A vertical level keeps the atoms of its first charge, and has no attraction between electron and hole. Each method's edges are its own highest filled and lowest empty levels of the same cell with nothing added. They can be tail states, and they and the film's own traps can lie on the miscoordinated atoms that a fast quench leaves. U is the level at which a charge gains an electron less that at which it loses one. It is given only at sites where every carrier is on or beside the defect, so its mean needn't be the difference of the mean levels. A carrier counts as spread if under about half of it lies in a sphere of 15 atoms' volume. So small a cell can't hold a shallow, hydrogen-like state. A state with no unpaired electron is spin-restricted. Each method has its own state of each charge, which is the lowest that it found, except that one with a spread carrier has to be 0.7 eV lower to count, and one with a carrier trapped elsewhere 0.5 eV. Charges that weren't tried can be lower, as the film itself can trap further carriers. A bond is any contact within 0.45 Å of the covalent radii's sum that no third atom bridges at over 80°. Formation energies have the Fermi level at the method's own valence edge, and exchange atoms with H₂ molecules. They leave out what the glass itself gained, where undoing the defect shows a gain. An atom's spin or share is that in its Voronoi cell.", "charges_tried": ["+1", "0", "−1"], "site": "3 of 12", "place_angstrom": [1.74, 5.99, 1.04], "the_host_cells_atoms_by_number_of_bonds_in_r2scan": {"O": {"2": 53, "3": 22}, "Ta": {"5": 11, "6": 16, "7": 3}}, "structure_before_relaxing_made_from_the_r2scan_host": {"lattice_angstrom": [[11.624, -0.407, 0.183], [-0.397, 11.579, -0.076], [0.184, -0.077, 10.814]], "positions_angstrom": {"O1": [2.91, 5.74, 5.23], "O2": [9.47, 3.87, 9.41], "O3": [9.46, 6.57, 5.04], "O4": [4.05, 11.35, 11.11], "O5": [1.87, 8.79, 4.01], "O6": [4.8, 4.68, 3.79], "O7": [8.58, 9.22, 6.25], "O8": [9.9, 10.97, 2.96], "O9": [0.18, 5.49, 5.6], "O10": [2.19, 9.93, 1.69], "O11": [-0.23, 8.32, 6.18], "O12": [9.39, 3.57, 1.46], "O13": [-0.16, 4.14, 3.32], "O14": [2.23, 11.22, 5.72], "O15": [3.24, 1.93, 1.43], "O16": [4.48, 6.99, 6.96], "O17": [4.44, 8.81, 9.88], "O18": [5.48, 8.97, 5.09], "O19": [1.56, 3.87, 1.14], "O20": [4.92, 6.21, 9.63], "O21": [5.24, 0.93, 8.6], "O22": [9.74, 9.31, 0.92], "O23": [8.48, 1.84, 3.33], "O24": [10.16, 2.31, 7.24], "O25": [7.59, 8.34, 3.46], "O26": [4.18, 1.59, 3.75], "O27": [10.09, -0.37, 7.92], "O28": [4.41, 3.44, 9.27], "O29": [1.49, 6.33, 2.96], "O30": [11.2, 1.51, 1.53], "O31": [-0.09, 6.08, 8.19], "O32": [5.13, 4.33, 6.66], "O33": [-0.27, 8.4, 2.58], "O34": [5.94, 2.55, 2.35], "O35": [7.23, 10.84, 2.43], "O36": [6.73, 3.68, 8.77], "O37": [1.76, 13.21, -1.05], "O38": [2.32, 7.27, 9.05], "O39": [6.88, 7.98, 7.79], "O40": [6.9, 8.16, 10.64], "O41": [7.65, 4.67, 3.51], "O42": [7.25, 4.02, 0.59], "O43": [9.58, 0.05, 10.85], "O44": [4.47, 10.83, 3.06], "O45": [11.07, 4.9, 0.4], "O46": [9.02, 6.4, 2.07], "O47": [0.69, 7.58, 11.17], "O48": [9.08, 4.74, 6.98], "O49": [2.39, 8.75, 6.8], "O50": [6.99, 10.84, 4.9], "O51": [8.37, 1.56, 9.04], "O52": [4.29, 4.05, 0.85], "O53": [3.9, 2.04, 6.41], "O54": [9.53, 7.35, 7.84], "O55": [-0.35, 10.74, 5.89], "O56": [5.95, 5.96, 11.87], "O57": [0.88, 0.93, 7.91], "O58": [3.18, -1.08, 8.9], "O59": [7.08, 11.04, 7.51], "O60": [3.07, 7.34, 1.13], "O61": [5.25, 8.53, 2.11], "O62": [0.72, -0.31, 0.19], "O63": [7.61, 5.75, 9.79], "O64": [0.04, 9.92, 8.49], "O65": [0.96, 2.04, 5.49], "O66": [4.92, 9.73, 7.63], "O67": [6.52, 6.42, 5.03], "O68": [2.02, 0.41, 3.39], "O69": [6.92, -0.78, 10.13], "O70": [1.96, 4.55, 9.61], "O71": [7.03, 2.34, 6.74], "O72": [9.84, 0.5, 5.37], "O73": [8.9, 9.35, 9.11], "O74": [9.72, 6.78, 10.38], "O75": [2.49, 3.43, 3.85], "Ta76": [10.29, 7.63, 1.27], "Ta77": [10.3, 11.22, 1.13], "Ta78": [0.98, 6.12, 9.67], "Ta79": [8.75, 0.09, 3.91], "Ta80": [5.81, 4.73, 10.26], "Ta81": [4.82, 5.68, 5.52], "Ta82": [10.14, 9.24, 7.38], "Ta83": [10.43, 6.03, 6.7], "Ta84": [1.26, 9.54, 5.57], "Ta85": [11.37, 3.35, 1.74], "Ta86": [1.44, 5.05, 4.26], "Ta87": [9.15, 4.9, 10.83], "Ta88": [5.32, 2.56, 7.62], "Ta89": [5.12, -0.74, 9.55], "Ta90": [1.64, 8.18, 2.1], "Ta91": [2.95, 3.08, 10.59], "Ta92": [7.98, 7.63, 9.27], "Ta93": [4.91, 7.6, 0.51], "Ta94": [6.03, 9.7, 3.36], "Ta95": [8.53, -0.27, 9.2], "Ta96": [7.65, 3.27, 2.39], "Ta97": [1.54, -0.26, 9.19], "Ta98": [6.67, 9.5, 6.53], "Ta99": [4.18, 3.25, 2.73], "Ta100": [2.67, 1.37, 5.02], "Ta101": [3.47, 0.06, 2.2], "Ta102": [11.16, 0.83, 6.7], "Ta103": [8.04, 6.6, 3.88], "Ta104": [8.47, 3.08, 7.84], "Ta105": [3.69, 8.22, 8.07], "H106": [1.74, 5.99, 1.04]}}, "gap_in_hse06_ev": 4.79, "gap_in_r2scan_ev": 3.71, "levels": [{"charges": "+1/0", "above_valence_edge_in_hse06_ev": 4.76, "below_conduction_edge_in_hse06_ev": 0.03, "above_valence_edge_in_r2scan_ev": 3.99, "notes_on_hse06": ["Here the spin changes on the atoms beside the H, and hardly on the H itself."]}, {"charges": "0/−1", "above_valence_edge_in_hse06_ev": 3.07, "below_conduction_edge_in_hse06_ev": 1.72, "above_valence_edge_in_r2scan_ev": 2.22, "notes_on_hse06": ["Here the spin changes on the atoms beside the H, and hardly on the H itself."]}, {"charges": "+1/−1", "above_valence_edge_in_hse06_ev": 3.91, "below_conduction_edge_in_hse06_ev": 0.88, "above_valence_edge_in_r2scan_ev": 3.11}], "vertical_levels": [{"from_charge": "0", "to_charge": "+1", "above_valence_edge_in_hse06_ev": 3.15, "below_conduction_edge_in_hse06_ev": 1.64}, {"from_charge": "−1", "to_charge": "0", "above_valence_edge_in_hse06_ev": 0.22, "below_conduction_edge_in_hse06_ev": 4.57}], "u_by_charge_in_hse06_ev": {"0": -1.69}, "states_in_hse06": [{"charge": "+1", "unpaired_electrons": 0, "carriers": "on or beside the defect", "lowest_of_the_charges_tried_at_fermi_levels": "below 3.91 eV", "formation_energy_in_hse06_ev": -3.73, "formation_energy_in_r2scan_ev": -2.91, "correction_included_in_hse06_ev": 0.08, "bonds_of_the_added_H": "O at 0.97 Å", "unpaired_electrons_tried_in_either_method": [0], "starts": {"HSE06": 1, "r²SCAN": 24}, "largest_force_ev_per_angstrom": 0.042, "relaxed_positions_of_atoms_that_moved_over_0.15_angstrom": {"O6": [4.75, 4.82, 3.65], "O20": [4.99, 6.19, 9.78], "O56": [5.97, 5.97, 12.03], "H106": [5.42, 5.7, 2.05]}}, {"charge": "0", "unpaired_electrons": 1, "carriers": "on or beside the defect", "formation_energy_in_hse06_ev": 1.03, "formation_energy_in_r2scan_ev": 1.08, "bonds_of_the_added_H": "O at 0.98 Å", "atoms_with_most_spin": [{"atom": "Ta90", "spin": 0.57, "from_the_added_atom_angstrom": 2.5, "bonds": "O at 1.90, O at 2.01, O at 2.02, O at 2.09, O at 2.10, O at 2.19 Å"}], "other_minima": [{"uncorrected_energy_over_this_in_hse06_ev": -0.23, "unpaired_electrons": 1, "carriers": "some trapped elsewhere in the film"}], "unpaired_electrons_tried_in_either_method": [1], "starts": {"HSE06": 2, "r²SCAN": 25}, "largest_force_ev_per_angstrom": 0.022, "relaxed_positions_of_atoms_that_moved_over_0.15_angstrom": {"O5": [1.74, 8.9, 4.02], "O9": [0.18, 5.6, 5.48], "O22": [9.96, 9.26, 1.0], "O29": [1.69, 6.3, 2.87], "O33": [-0.33, 7.98, 2.75], "O60": [3.07, 7.46, 0.88], "Ta76": [10.41, 7.53, 1.3], "Ta93": [5.12, 7.65, 0.48], "H106": [2.71, 7.51, -0.03]}}, {"charge": "−1", "unpaired_electrons": 0, "lowest_of_the_charges_tried_at_fermi_levels": "above 3.91 eV", "formation_energy_in_hse06_ev": 4.09, "formation_energy_in_r2scan_ev": 3.3, "correction_included_in_hse06_ev": 0.04, "bonds_of_the_added_H": "Ta at 1.86, Ta at 2.07 Å", "unpaired_electrons_tried_in_either_method": [0], "starts": {"HSE06": 1, "r²SCAN": 19}, "largest_force_ev_per_angstrom": 0.04, "relaxed_positions_of_atoms_that_moved_over_0.15_angstrom": {"O1": [3.01, 5.89, 5.09], "O6": [4.94, 4.54, 3.99], "O9": [0.31, 5.56, 5.52], "O19": [1.44, 3.73, 1.01], "O29": [1.32, 6.5, 2.95], "O33": [-0.27, 8.64, 2.51], "O75": [2.5, 3.33, 4.13], "Ta86": [1.58, 5.11, 4.14], "Ta99": [4.07, 3.39, 2.8], "H106": [2.96, 4.87, 2.61]}}]}